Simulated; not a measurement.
{"formula": "NH4AsO2", "space_group": "P2_1/c", "property": "surface energy and band edges", "of": {"face": "(1 0 -1)", "termination": "HAs, with HO2 at 0.49 Å beneath it as cut"}, "method": {"name": "r²SCAN+rVV10 on a slab, with HSE06 for the band edges that are marked so", "program": "dft", "known_error": "In our tests on ten faces, ionisation energies were on average 0.4 eV off in HSE06 and 0.8 in r²SCAN, and up to 1.1 and 1.7 too low (MgO), and seven faces' affinities 0.3 and 0.4 eV off on average, and up to 0.9 and 1.2; the surface energy is untested."}, "notes": ["The band edges are the crystal's own, and leave out the face's states in the gap.", "Layers, chains or molecules can stay where the learned potential left them, with forces under the limit, so the outer atoms' moves are unsure.", "The cut breaks only hydrogen bonds, 6.3 H···O (1.82 to 1.87 Å) per nm², for the two new faces together.", "The slab is bare and stoichiometric. A learned potential (PET-OMat) chose its cut and starting positions, from which r²SCAN+rVV10 relaxed it, with its middle held. A reconstruction may have been missed.", "The remaining notes are on the crystal's structure and ground state.", "The gap in r²SCAN+rVV10 is typically 20 to 30% too narrow, by our tests."], "values": {"surface_energy_J_per_m2": 0.27, "ionisation_energy_eV": 5.28, "electron_affinity_eV": 1.23, "ionisation_energy_hse06_eV": 5.74, "electron_affinity_hse06_eV": 0.85, "gap_at_face_eV": 3.77, "filled_surface_states_above_valence_top_eV": 0.27, "tensile_surface_stress_averaged_over_directions_N_per_m": 0.2, "outer_atoms_move_out_from_slab_middle_A": {"As": 0.01, "H": -0.03}}, "structure": {"cell": {"a": 5.129, "b": 4.746, "c": 12.138, "beta": 87.51}, "sites": [["N", "4e", 0.2475, 0.2456, 0.4955], ["H", "4e", 0.0922, 0.251, 0.9433], ["H", "4e", 0.2395, 0.063, 0.5438], ["H", "4e", 0.2382, 0.0772, 0.0471], ["H", "4e", 0.422, 0.2502, 0.9493], ["As", "4e", 0.2835, 0.7236, 0.2491], ["O", "4e", 0.2346, 0.7428, 0.6099], ["O", "4e", 0.3823, 0.144, 0.7497]], "relaxed_in": "r²SCAN+rVV10", "starting_structure": "a measured one from the Crystallography Open Database", "slab": {"atoms": 160, "thickness_A": 23.2, "surface_cell": {"a": 4.75, "b": 13.38, "gamma": 90.0}}}, "ground_state": {"method": "r²SCAN+rVV10", "program": "dft", "energy_above_hull_meV_per_atom": 0, "magnetic_order": "none"}, "notes_on_the_results": {"notes": ["The remaining notes are on the crystal's structure and ground state.", "Its volume ends 6% smaller than in the measured structure from which it began. The calculation leaves out thermal and zero-point expansion."]}, "run_times": {"this_property": ["The learned potential PET-OMat, first guess at the structure, which DFT may not use (32 atoms): 14 s on 4 vCPUs (Intel Xeon).", "The learned potential PET-OMat, screening and relaxations of candidate slabs, 4 runs: from 4.3 min (at most 128 atoms, 1 face) to 17 min (at most 128 atoms, 13 faces) on 16 vCPUs, summing to 34 min.", "r²SCAN+rVV10 relaxation in a fixed cell, 6 runs (cell with vacuum): from 23 s (96 atoms, 8 k-points, 7 steps) to 66 s (96 atoms, 8 k-points, 8 steps) on 16 vCPUs, summing to 4.1 min.", "r²SCAN+rVV10 single point, 12 runs: from 6 s (32 atoms, 50 k-points) to 56 s (160 atoms, 10 k-points, cell with vacuum) on 16 vCPUs, summing to 4.6 min.", "r²SCAN+rVV10 single point with band energies, 3 runs (10 k-points, cell with vacuum): from 51 s (160 atoms, bands at 18 k-points) to 77 s (160 atoms, bands at 22 k-points) on 16 vCPUs, summing to 3.1 min.", "r²SCAN+rVV10 single point with band energies, 2 runs (32 atoms, bands at 1 k-point): 6 s (18 k-points) and 8 s (24 k-points) on 4 vCPUs (AMD EPYC).", "HSE06 single point with band energies (32 atoms, 18 k-points, bands at 4 k-points): 15 s on 16 vCPUs (AMD EPYC).", "HSE06 single point, 3 runs (96 atoms, 3 k-points, cell with vacuum): 70 s to 1.8 min each on 16 vCPUs (Intel Xeon), summing to 4.8 min.", "Together these used 14 vCPU-hours.", "These runs were for 3 cuts of its faces together."]}}